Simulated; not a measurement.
{"formula": "InV2O5", "space_group": "Cmcm", "property": "surface energy and work function", "of": {"face": "(0 0 1)", "termination": "half a plane of InO, with O at 1.52 Å beneath it as cut"}, "method": {"name": "r²SCAN on a slab", "program": "dft", "known_error": "In our r²SCAN tests on four faces of Fe and Ni, work functions were 0.25 to 1.0 eV too low, and Fe's mean surface energy matched measurement; other magnets' are untested."}, "notes": ["The slab was started in the crystal's magnetic order, and no other was tried at the face.", "The surface stress is rough: in our test on one face of a metal, it went from 0.8 to 1.9 N/m with the mesh and the thickness.", "The moments are sizes, for each element's outermost atoms, however deep those lie. Each is within a sphere whose radius is about 0.4 of its atom's shortest bond, so a change in that bond at the face changes the value by that alone.", "The cut leaves half of one plane on each side, and a face that ends in a whole plane can have very different values.", "The cut breaks 11.0 In–O (2.08 to 2.40 Å) and 5.5 V–O (2.19 Å) bonds per nm², for the two new faces together.", "The slab's atoms weren't shaken in DFT, so any distortion that orders the orbitals at the face may have been missed. In our tests with a U on six faces whose ions have a choice of orbitals, shaking lowered two surface energies, by 12 and 23%.", "The slab is bare and stoichiometric. A learned potential (PET-OMat) chose its cut and starting positions, from which r²SCAN relaxed it, with its middle held. A reconstruction may have been missed, and no other thickness was tried.", "The remaining notes are on the crystal's structure and ground state.", "Without a U, r²SCAN can turn an insulating oxide or halide with moments into a metal.", "r²SCAN can give a metal moments that are too large, or that the real one lacks, and can choose the wrong order."], "caution": "Some of these results are doubtful; see the notes after them.", "structure": {"cell": {"a": 3.652, "b": 9.983, "c": 10.599}, "sites": [["In", "4c", 0, 0.188, 0.25], ["V", "8f", 0, 0.1319, 0.5579], ["O", "4c", 0, 0.7875, 0.25], ["O", "8f", 0, 0.0453, 0.107], ["O", "8f", 0, 0.3167, 0.0582]], "relaxed_in": "r²SCAN", "starting_structure": "a calculated one from the Alexandria database", "slab": {"atoms": 32, "thickness_A": 10.6, "surface_cell": {"a": 3.65, "b": 9.98, "gamma": 90.0}}}, "values": {"surface_energy_J_per_m2": 0.88, "work_function_eV": 5.09, "tensile_surface_stress_averaged_over_directions_N_per_m": 2.9, "outer_atoms_move_out_from_slab_middle_A": {"In": 0.52, "O": -0.43}, "moment_within_spheres_of_topmost_atoms_μB": {"V": {"least": 0.08, "greatest": 0.94}}, "their_moment_within_spheres_in_the_crystal_μB": {"V": 1.14}}, "ground_state": {"method": "r²SCAN", "program": "dft", "energy_above_hull_meV_per_atom": 59, "magnetic_order": "ferromagnetic", "kind_of_order_is_decided_in_this_method": false}, "notes_on_the_results": {"notes": ["In r²SCAN+U (U = 1 eV on V) the crystal is a metal. Here it's relaxed and cut without the U, which our slabs keep only for closed shells, or for magnets with a clear gap. The slab's d or f electrons may still have settled in other orbitals than the crystal's, which isn't checked directly.", "Another cut of this face gives 0.92 J/m², as the mean of its two sides.", "The remaining notes are on the crystal's structure and ground state.", "The magnetic order is undecided, since the lowest states are too close to rank with confidence."]}, "run_times": {"this_property": ["The learned potential PET-OMat, first guess at the structure, which DFT may not use (16 atoms): 7 s on 4 vCPUs (Intel Xeon).", "The learned potential PET-OMat, screening and relaxations of candidate slabs, 4 runs: from 46 s (at most 96 atoms, 1 face) to 4.6 min (at most 96 atoms, 13 faces) on 16 vCPUs (AMD EPYC), summing to 10 min.", "r²SCAN relaxation in a fixed cell, 4 runs (spin-polarised, cell with vacuum): from 77 s (16 atoms, 100 k-points, 14 steps) to 10 min (96 atoms, 16 k-points, 8 steps) on 16 vCPUs, summing to 17 min.", "r²SCAN single point, 7 runs (spin-polarised): from 36 s (16 atoms, 1,575 k-points) to 3.4 min (64 atoms, 45 k-points, cell with vacuum) on 16 vCPUs (AMD EPYC), summing to 13 min.", "r²SCAN single point (16 atoms, 1,296 k-points, spin-polarised): 3.1 min on 4 vCPUs (Intel Xeon 6975P-C).", "Together these used 11 vCPU-hours.", "These runs were for 4 cuts of its faces together."]}}